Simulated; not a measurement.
{"formula": "Ca6AlN5", "space_group": "P6_3/mcm", "property": "band gap under pressure", "method": {"name": "r²SCAN, from cells of slightly less and more volume with the shape and atoms relaxed, at 0 K", "program": "dft", "known_error": "In our tests of r²SCAN on nine mostly stiff crystals without moments, the gap's dE/d ln V was on average 1.0 eV from the measured one and its dE/dP 7 meV per GPa, though a soft crystal's error per GPa can be many times that."}, "values": {"gap_slope_with_pressure_meV_per_GPa": -12.7, "gap_slope_with_log_volume_eV": 1.01, "least_direct_gap_slope_with_log_volume_eV": 1.64, "hydrostatic_bulk_modulus_GPa": 79.2}, "structure": {"cell": {"a": 6.282, "c": 12.116}, "sites": [["Ca", "12k", 0.4132, 0, 0.1232], ["Al", "2a", 0, 0, 0.25], ["N", "4d", "1/3", "2/3", 0], ["N", "6g", 0.7118, 0, 0.25]], "relaxed_in": "r²SCAN", "starting_structure": "a guess, made by putting other elements into another crystal's structure, and relaxing or resizing it with learned potentials"}, "ground_state": {"method": "r²SCAN", "program": "dft", "energy_above_hull_meV_per_atom": 8, "band_gap_eV": 0.93, "magnetic_order": "none"}, "notes_on_the_results": {"notes": ["With 2% less and more volume (steps of 0.02 in ln V), and the shape and atoms relaxed, the pressure changes by +1.65 and −1.52 GPa, which is a bulk modulus of 79.2 GPa. Each 1% of volume changes a by 0.32% and c by 0.35%.", "The r²SCAN gap changes by −21 meV when squeezed and by +19 meV when stretched, so dE/d ln V is 1.01 eV and dE/dP is −12.7 meV per GPa.", "The least direct gap changes by −34 meV when squeezed and by +32 meV when stretched, so its dE/d ln V is 1.64 eV and its dE/dP is −20.7 meV per GPa.", "The remaining notes are on the crystal's structure and ground state.", "At its size, the gap in r²SCAN is typically 20 to 40% too narrow, by our tests, and can be under half the real one."]}, "run_times": {"this_property": ["r²SCAN relaxation in a fixed cell, 5 runs (24 atoms, 108 k-points): from 10 s (2 steps) to 22 s (4 steps) on 16 vCPUs (AMD EPYC), summing to 71 s.", "r²SCAN single point with band energies, 3 runs (24 atoms, 75 k-points, bands at 35 k-points): 10 to 15 s each on 16 vCPUs (AMD EPYC), summing to 35 s.", "Together these used 28 vCPU-minutes."]}}